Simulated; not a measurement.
{"formula": "Ca2MgSi2O7", "space_group": "P-42_1m", "property": "relaxed structure and ground state", "method": {"name": "r²SCAN+D4", "program": "dft", "in_general": "The crystal is relaxed with density functional theory in a plane-wave PAW code, using r²SCAN+D4, with spin. That is r²SCAN, a meta-GGA functional, with the D4 correction for dispersion forces. DFT starts from a learned potential's guess (PET-MAD or PET-OMat) where that lies near the starting structure, and from the starting structure too where the guess goes far. A few collinear magnetic orders are tried wherever a moment survives, and the relaxation keeps the starting symmetry unless such an order lowers it. All this is at 0 K, for perfectly ordered crystals, without zero-point energy, spin–orbit coupling or a Hubbard U. D4 adds an attraction between pairs of atoms, whose strength goes by their elements, their numbers of neighbours and their estimated charges, and a term for triples. For many elements the pairs' strength can change abruptly with the number of neighbours, which put steps of up to 40 meV per atom in the energies of their measured crystals as we scaled the cells. Such steps turned up with Be, Na, Mg, K, Ca, Cr, Mn, Fe, Co, Ni, Rb, Sr, Tc, Ru, Pd, In, Sn, Cs, Ba, Eu, Re, Os, Tl and Pb, though seldom with some of them. Smaller ones, of up to about 7 meV per atom, also turned up with some of the other elements, most often Mo and W."}, "notes": ["The dispersion term of r²SCAN+D4 can change abruptly with an atom's number of neighbours. As we scaled measured crystals' cells, this put steps of up to 29 meV per atom in the energies of some with Mg, and of up to 25 meV per atom in the energies of some with Ca. We didn't check this crystal or its elements' references for such a step. One could make its cell and energy wrong."], "values": {"volume_Å3_per_atom": 12.59, "density_g_per_cm3": 3.0, "formation_energy_eV_per_atom": -3.259, "band_gap_eV": 5.26, "least_direct_gap_eV": 5.74, "magnetic_order": "none"}, "structure": {"cell": {"a": 7.799, "c": 4.968}, "sites": [["Ca", "4e", 0.1678, 0.6678, 0.4956], ["Mg", "2a", 0, 0, 0], ["Si", "4e", 0.3589, 0.8589, 0.0691], ["O", "2c", 0, 0.5, 0.8138], ["O", "4e", 0.3582, 0.8582, 0.7471], ["O", "8f", 0.0819, 0.1843, 0.7803]], "relaxed_in": "r²SCAN+D4", "starting_structure": "a calculated one from the Materials Project", "before_relaxation": {"space_group": "P-42_1m", "cell": {"a": 7.908, "c": 5.053}, "sites": [["Ca", "4e", 0.1699, 0.6699, 0.4973], ["Mg", "2a", 0, 0, 0], ["Si", "4e", 0.3591, 0.8591, 0.0693], ["O", "2c", 0, 0.5, 0.8135], ["O", "4e", 0.3573, 0.8573, 0.7495], ["O", "8f", 0.082, 0.1848, 0.7809]]}}, "notes_on_the_results": {"notes": ["Relaxed Ca₂MgSi₂O₇: space group P-42_1m, 24 atoms in the primitive cell, 12.59 Å³ per atom, 3.00 g/cm³", "Neighbours: Ca has 8 O at 2.39 to 2.71 Å. Mg has 4 O at 1.91 Å [MgO₄ tetrahedron]. Si has 4 O (1 at 1.60, 2 at 1.62 and 1 at 1.66 Å) [SiO₄ tetrahedron, angles 102 to 117°]. O1 has 2 Si at 1.66 Å (139° apart) and 2 Ca at 2.43 Å. O2 has 1 Si at 1.60 Å and 3 Ca (1 at 2.44 and 2 at 2.71 Å). O3 has 1 Si at 1.62 Å, 1 Mg at 1.91 Å and 2 Ca at 2.39 and 2.67 Å. The shortest Ca–Si distance is 2.99 Å, Mg–Si 3.03 Å, Si–Si 3.11 Å, Ca–Ca 3.70 Å and Ca–Mg 3.81 Å.", "Formation energy: −3.259 eV per atom, from fcc Ca (space group Fm-3m), hcp Mg (space group P6_3/mmc), Si (space group Fd-3m) and O₂ molecules.", "Magnetism: no moments survive from a start with parallel spins.", "Band gap (r²SCAN+D4): 5.26 eV, indirect, from Z to Γ. The least direct gap is 5.74 eV, at Γ."]}, "run_times": {"this_calculation": ["The learned potential PET-MAD, first guess at the structure, which DFT may not use (24 atoms): 12 s on 4 vCPUs (Intel Xeon).", "r²SCAN+D4 single point, 2 runs (24 atoms): 31 s (128 k-points) and 47 s (45 k-points, spin-polarised) on 4 vCPUs.", "r²SCAN+D4 relaxation (24 atoms, 45 k-points, 5 steps): 21 s on 16 vCPUs (Intel Xeon).", "r²SCAN+D4 single point with band energies (24 atoms, 45 k-points, bands at 43 k-points): 9 s on 16 vCPUs (AMD EPYC).", "r²SCAN+D4 single point with band energies (24 atoms, 45 k-points, bands at 13 k-points): 28 s on 4 vCPUs (Intel Xeon).", "Together these used 16 vCPU-minutes."]}}